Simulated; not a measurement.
{"material": "amorphous Si₅₂B₂₄P₁₇Zn₇ oxide", "nominal_atomic_percent": {"B": 8.29, "O": 65.46, "P": 5.87, "Si": 17.96, "Zn": 2.42}, "how_its_cells_were_made": "The learned potential PET-MAD-S 1.6 cooled 6 melts of about 99 atoms (starting temperature 3800 to 4500 K) at 110 to 120 K/ps, with its pressure corrected to DFT's, to 45% of their starting temperature, and then to 300 K in a few ps. VASP, in r²SCAN+rVV10 without spin, then relaxed each glass's atoms and volume at 0 K. Springs kept the hot anions from pairing. So fast a quench leaves more disorder than a real glass has, and the composition may really crystallise or unmix.", "cell": "Number 2 of 6. One cell's values scatter about the glass's.", "atoms_in_the_cell": {"B": 8, "O": 66, "P": 6, "Si": 18, "Zn": 3}, "structure": {"method": "A learned potential's quench, last relaxed in r²SCAN+rVV10 by our DFT code.", "cubic_cell_side_angstrom": 11.046, "positions_angstrom": {"B": [[8.79, 9.96, 2.41], [0.48, 9.97, 2.56], [10.06, 3.35, 10.45], [9.03, 2.77, 8.28], [3.31, 3.93, 7.14], [7.31, 9.4, 6.48], [3.74, 3.9, 0.97], [4.17, 7.63, 2.31]], "O": [[7.78, 9.48, 5.19], [6.09, 2.98, 6.32], [5.58, 1.36, 10.12], [1.74, 6.04, 7.25], [8.6, 3.0, 1.79], [10.54, 1.76, 2.93], [6.21, 8.68, 6.79], [10.1, 10.01, 2.42], [0.62, 1.9, 5.3], [3.37, 10.53, 0.1], [3.15, 7.02, 2.98], [1.21, 10.67, 9.75], [5.91, 10.19, 0.31], [6.78, 0.75, 5.18], [8.43, 1.63, 7.78], [10.08, 10.75, 8.72], [9.88, 2.58, 9.31], [9.49, 0.5, 5.03], [6.61, 5.28, 5.34], [3.54, 2.68, 1.59], [1.76, 8.53, 0.08], [6.88, 4.71, 2.33], [7.4, 2.92, 3.96], [4.59, 0.38, 2.29], [0.87, 9.49, 7.52], [7.99, 10.11, 7.42], [1.39, 6.86, 9.52], [9.53, 4.54, 10.58], [0.79, 10.76, 3.86], [1.02, 8.66, 2.74], [6.04, 5.42, 10.61], [8.57, 6.42, 6.55], [8.08, 6.27, 9.1], [0.89, 0.97, 7.67], [2.3, 2.14, 9.66], [2.36, 3.07, 6.75], [4.14, 4.62, 6.29], [4.65, 4.72, 1.47], [1.11, 6.22, 0.93], [8.76, 4.0, 7.68], [9.33, 5.21, 4.44], [9.72, 6.74, 2.38], [5.76, 7.56, 9.13], [8.0, 10.97, 2.98], [2.88, 0.58, 5.93], [0.75, 6.33, 3.98], [5.56, 10.18, 8.88], [5.31, 7.03, 1.88], [2.17, 8.28, 5.07], [10.43, 7.71, 10.76], [6.22, 2.35, 1.8], [10.75, 2.68, 0.43], [8.09, 8.88, 1.97], [10.82, 4.32, 2.55], [4.87, 2.31, 4.01], [1.18, 4.38, 9.17], [3.0, 4.28, 10.89], [7.54, 6.59, 1.11], [7.71, 11.03, 9.83], [3.73, 8.62, 7.79], [6.1, 5.15, 7.96], [3.53, 4.12, 8.51], [10.51, 5.92, 8.26], [1.08, 10.68, 1.44], [4.11, 8.99, 2.08], [7.65, 7.09, 3.91]], "P": [[6.13, 0.01, 10.04], [2.54, 3.56, 9.6], [0.97, 5.79, 8.5], [7.27, 3.26, 2.46], [0.55, 10.68, 8.37], [0.82, 7.3, 11.02]], "Si": [[4.72, 1.95, 2.42], [8.2, 7.35, 2.4], [6.42, 6.1, 9.22], [8.95, 5.59, 7.89], [6.21, 2.22, 4.93], [5.98, 5.71, 1.2], [1.77, 1.61, 6.41], [1.8, 10.16, 0.13], [4.51, 10.25, 1.18], [8.55, 0.14, 8.43], [10.27, 2.96, 1.93], [10.48, 5.67, 3.34], [8.04, 10.97, 4.59], [10.86, 0.97, 4.27], [5.24, 8.74, 8.13], [8.04, 6.0, 5.05], [5.75, 4.57, 6.5], [1.76, 7.57, 3.64]], "Zn": [[2.2, 7.97, 7.0], [9.17, 6.29, 11.03], [2.23, 10.15, 5.07]]}}, "density": {"method": "The volume that VASP's r²SCAN+rVV10 gave after the learned potential's quench.", "known_error": "It was 4% from the measured density (root mean square) in 45 oxide glasses and dense films.", "g_per_cm3": 2.5}, "thermal_conductivity": {"method": "Calculated by the harmonic theory of Allen and Feldman, in r²SCAN+rVV10 without spin, by our plane-wave PAW DFT code. That relaxed the cell's atoms again at its volume, to 0.003 eV/Å, and found its force constants by perturbation theory, at 500 eV and Γ. They were interpolated to 4×4×4 wavevectors, with the long-ranged forces of the Born charges. A mode's diffusivity sums its couplings to the others by the heat flux, and we gave that sum's delta function a Gaussian's standard deviation of 1.6 meV, which is four spacings of the lower half of the modes. The modes have Bose–Einstein statistics, and the structure is frozen at every temperature. Anharmonicity, the long free paths of sound waves, any electrons' heat and a film's interfaces are left out.", "known_error": "It usually reads low, and it failed its check on films. For about 55 bulk oxide glasses at room temperature, it gave a median 0.8 of the measured value, and 0.65 to 1.1 for eight in ten. About a quarter of those were measured as diffusivities, which we multiplied by our own heat capacities. For 19 oxide and nitride films the median was 0.8 too, but that range was 0.5 to 1.6, and it predicted the changes between one laboratory's films no better than assuming none. In–Zn and In–Ga–Zn oxides read 0.45 to 0.75, and no oxide of Hf or Zr could be checked. Other temperatures are nearly unchecked, and the cold values can be much lower still, as Si₃N₄'s was at 100 K.", "at_300_k_w_per_m_k": 0.757, "along_x_y_and_z_at_300_k_w_per_m_k": [0.736, 0.76, 0.776], "by_temperature_w_per_m_k": {"100 K": 0.394, "150 K": 0.532, "200 K": 0.629, "250 K": 0.702, "300 K": 0.757, "400 K": 0.837, "500 K": 0.89, "600 K": 0.926}}, "dielectric_response": {"method": "Perturbation theory in r²SCAN+rVV10 by our DFT code, on a shifted 2×2×2 mesh, with the ions' part from the harmonic modes at Γ. One soft mode can dominate that part in a cell.", "known_error": "These weren't themselves checked against measurements. In 356 oxide cells both constants were a median 2% above those of a method in VASP, whose static constant erred by about 25% against measured oxides. That one was 1.6 to 1.8 times too high for five of nine films with much La or Zr, and only 0.4 to 0.6 of the four highest measured constants, those of Nb₂O₅, SrTa₂O₆, LaLuO₃ and a bismuth borate.", "electronic_dielectric_constant": 2.31, "static_dielectric_constant": 4.87, "mean_born_charges_e": {"B": 2.34, "O": -1.6, "P": 3.47, "Si": 3.33, "Zn": 1.99}}, "run_times": ["r²SCAN+rVV10 relaxation, perturbation theory with a field and Allen–Feldman sums in our DFT code (101 atoms): 402 s on 16 vCPUs (AMD EPYC)."]}